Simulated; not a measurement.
{"formula": "Hf5Mn4Fe", "space_group": "P4/mmm", "property": "altermagnetism and spin splitting", "method": {"name": "r²SCAN", "program": "dft", "known_error": "Its classing of a given order agreed with a second analysis for all 137 antiferromagnets in our tests, so it is as sure as the calculated order and structure."}, "notes": ["The values leave out spin–orbit coupling.", "The remaining notes are on the crystal's structure and ground state.", "r²SCAN puts the magnetic metals Cr, Fe and Co too low in energy beside many of their compounds, so one that has been made can seem unstable, most of all where that element is among its competing phases.", "r²SCAN can give a metal moments that are too large, or that the real one lacks, and can choose the wrong order.", "r²SCAN's large moments on Mn made several metals' volumes over 5% too large in our tests."], "caution": "The crystal's structure or ground state is in some doubt; see the notes after the results.", "values": {"is_altermagnet": false, "largest_spin_moment_within_a_sphere_μB": 3.0}, "structure": {"cell": {"a": 3.183, "c": 16.644}, "sites": [["Hf", "1a", 0, 0, 0], ["Hf", "2g", 0, 0, 0.2041], ["Hf", "2g", 0, 0, 0.4078], ["Mn", "2h", 0.5, 0.5, 0.1023], ["Mn", "2h", 0.5, 0.5, 0.3059], ["Fe", "1d", 0.5, 0.5, 0.5]], "relaxed_in": "r²SCAN", "starting_structure": "a calculated one from the Alexandria database"}, "ground_state": {"method": "r²SCAN", "program": "dft", "energy_above_hull_meV_per_atom": 125, "magnetic_order": "antiferromagnetic", "kind_of_order_is_decided_in_this_method": false}, "notes_on_the_results": {"notes": ["In the calculated order, spins are parallel out to 3.18 Å, and opposed in all of the Fe–Mn2 pairs at 3.23 Å and in all of the Mn1–Mn2 pairs at 3.39 Å. An element's sites are numbered as they come in the structure. The real crystal's pattern can be another.", "It isn't an altermagnet, since a translation takes one spin's atoms to the other's, which makes the two spins' bands the same at every k-point. None of the orders that were searched is one.", "The remaining notes are on the crystal's structure and ground state.", "The magnetic order is undecided, since the lowest states are too close to rank with confidence."]}}